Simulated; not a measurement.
{"formula": "Ti2RhPd", "space_group": "I4/mmm", "property": "optical response and colour of a metal", "method": {"name": "r²SCAN", "program": "dft", "known_error": "In our tests on 21 metals, its reflectance near 633 nm missed the measured one by 4 percentage points in the median, but by 19 to 28 in copper, TiN and AuAl₂, and in an earlier test by 38 in VN."}, "notes": ["The spectrum is that of independent particles, without local fields or spin–orbit coupling. The free electrons' damping isn't calculated, but taken as 0.1 eV. The transitions between bands are smeared by 0.1 eV, and their lifetimes, which would smooth peaks and dips, are left out.", "A reflectance is a flat surface's at normal incidence, and the colour is that of its mirror reflection in daylight. They and ε are means over polarisations. The film is free-standing and has that mean ε, and the sunlight is AM1.5G. The sphere is far smaller than the wavelength, and a value for a range is a mean over photon energy. The dip is the lowest clear local minimum from 390 to 750 nm, and its place is only rough.", "These are the figures of the magnetic order that is given, and can change much with that order. The plasma energy and colour can be far off if the moments are false.", "The lowest plasmon is taken as the first energy at which ε₁ rises through zero with an ε₂ under 2, or under 5 if that zero is sharp. The strongest peak of energy loss can lie far higher. Over 8 eV ε₁ often grazes zero, so the plasmon can be many eV wide, and another zero could have counted. Its energy hasn't been tested against measurement."], "caution": "The crystal's structure or ground state is in some doubt; see the notes after the results.", "values": {"unscreened_plasma_energy_of_free_electrons_eV": 4.54, "least_unscreened_plasma_energy_over_polarisations_eV": 3.68, "polarisation_of_plasmon_and_onset": "across c", "lowest_plasmon_eV": 11.08, "interband_onset_eV": null, "reflectance_percent": {"450 nm": 48, "550 nm": 48, "633 nm": 55, "650 nm": 57}, "permittivity_at_633_nm": {"ε1": -4.0, "ε2": 17}, "dip_in_reflectance": {"wavelength_nm": 460, "reflectance_percent": 48}, "interband_ε2": {"0.5 eV": 76, "0.75 eV": 45, "1 eV": 40, "1.25 eV": 34, "1.5 eV": 29, "2 eV": 16, "3 eV": 17, "5 eV": 12}, "plasmonic_quality_−ε1/ε2_at_633_nm": 0.24, "colour_CIELAB": {"L*": 76, "a*": 4, "b*": 1, "C*": 4}, "sunlight_absorbed_by_an_opaque_piece_percent": 39, "daylight_through_a_10_nm_film_percent": 28, "width_of_hyperbolic_range_eV": 0.0, "absorption_of_a_small_sphere_in_water_um2_per_um3": {"400 to 700 nm": 14, "700 to 1350 nm": 4.8}, "mean_interband_ε2_from_800_to_2500_nm": 41}, "structure": {"cell": {"a": 4.077, "c": 7.257}, "sites": [["Ti", "4d", 0, 0.5, 0.25], ["Rh", "2a", 0, 0, 0], ["Pd", "2b", 0, 0, 0.5]], "relaxed_in": "r²SCAN", "starting_structure": "a calculated one from the Alexandria database"}, "ground_state": {"method": "r²SCAN", "program": "dft", "energy_above_hull_meV_per_atom": 43, "magnetic_order": "antiferromagnetic"}, "notes_on_the_results": {"notes": ["The free electrons' plasma energy is 4.54 eV (4.9 across c and 3.7 along c). The plasmon is given for light polarised across c, where the crystal conducts best. That polarisation's ε₁ first rises through zero at 2.47 eV, but with an ε₂ of 18 that is too damped to count as a plasmon. The lowest zero that is sharp, or has little loss, is the plasmon at 11.08 eV.", "For light polarised across c, the ε₂ of the transitions between bands is already over 1 at 0.3 eV, the lowest energy that is looked at, so no onset is given. A clear window, in which it stays under 1 just above the plasmon, is looked for only where the plasmon lies under 5 eV.", "At 633 nm, by axis, ε is −5.4 + 20i across c and −1.3 + 11i along c. Depending on the polarisation, it reflects 59% across c and 47% along c, a contrast of 12 points.", "The absorption of a small sphere of it in water has no strong, clear peak between 0.5 and 5 eV, but rises to 44 μm² per μm³ by 5 eV. The sphere's plasmon needs ε₁ near −3.5 and a small ε₂.", "From 3.28 eV to 4.33 eV, ε₁ is negative for one polarisation and positive for another, and that is the widest of several such stretches. But to count as hyperbolic it has to be larger in size than ε₂ in both, and no such range is 0.05 eV wide. Within that stretch it comes nearest at 3.95 eV, where ε is −5.2 + 15i across c and 6.4 + 18i along c.", "The remaining notes are on the crystal's structure and ground state.", "The crystal's relaxation moved far from the starting structure.", "Only some starts reach its moments, and DFT often gives such a metal moments that the real one lacks, so this one's may not be real.", "Against the structure on which the magnetic orders were first compared, the lowest one's relaxation strains the crystal by up to 12.1%."]}, "run_times": {"this_property": ["r²SCAN single point with independent-particle optics (8 atoms, 1,728 k-points, 140 bands, k·p interpolation between the k-points, spin-polarised): 2.3 min on 16 vCPUs (Intel Xeon)."]}}